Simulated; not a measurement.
{"material": "Fddd TiGe₂(010) on R-3m Bi₄Se₃(0001)", "family": "joints between two conductors", "design": {"substrate": "Bi4Se3", "film": "TiGe2", "fit": 1}, "method": "One abrupt interface between two stoichiometric slabs in vacuum, at 0 K, with the film strained to the substrate. Indices are on the axes of each space group's standard setting. Each crystal was relaxed beforehand in r²SCAN+rVV10 in VASP. The learned potential PET-MAD ranked its faces and endings, and with D3 chose the arrangement, and but for magnetic metals and some other magnets set the film's thinning and inner displacements and each slab's far face, which DFT holds as they are. r²SCAN+rVV10 in our DFT code (PAW, 480 eV, dipole correction) relaxed up to 6 Å on each side of the interface, and the same atoms of each slab alone, for up to three pairs of endings. The values are those of the pair with the highest work of separation less the cost of its two cuts, which is the potential's less what the bare slabs gain in DFT.", "check_against_measurements": {"summary": "The works were compared with published values for 30 pairs. The 6 pairs of solid elements, whose values rest on estimated surface energies, were 0.27 J/m² off (root mean square), but the 24 of a metal on a carbide, nitride or boride, mostly measured as liquid drops and then raised by 28% (the median by which the solid metals' calculated surface energies exceed their liquids' measured surface tensions), were 1.3 J/m² too high on average, and their differences hardly beat predicting none (1.15 against 1.26 J/m²). The work functions of 41 faces, nearly all of elements, were 0.31 eV off, and 0.11 eV too low on average. Works between other compounds, and the distance, are unchecked. About a fifth of the library was added after this comparison: most of its magnets, ordered alloys and semimetals, every crystal of over 24 atoms, and those with Pr, Nd or a noble gas.", "properties": {"work of separation": {"bar": "missed, with an error in a change of 1.18 J/m², against a bar of 0.45 and 1.44 for predicting no change", "least_change_taken_as_resolved": "1.45 J/m²"}, "contact potential": {"bar": "missed, with an error in a change of 0.41 eV, against a bar of 0.30 and 0.82 for predicting no change", "least_change_taken_as_resolved": "0.45 eV"}}}, "warnings": ["Nothing tests how far the two crystals would react in time, or whether this interface could be grown. Other faces, endings or oxygen contents can give very different values."], "caution": "Some of these results are doubtful; see the notes after them.", "substrate": {"formula": "Bi4Se3", "space_group": "R-3m", "lattice_lengths_A": [4.275, 4.275, 40.73], "face": "(0001)", "cells_in_the_ending": 1, "outer_planes_before_relaxing": "Bi, Bi at 1.7 Å", "on_the_relaxed_bare_face": "each element's outermost atom lies at a depth of 0.0 Å for Bi and 4.3 Å for Se", "bare_work_function_eV": 4.44}, "film": {"formula": "TiGe2", "space_group": "Fddd", "lattice_lengths_A": [5.016, 8.589, 8.74], "face": "(010)", "cells_in_the_ending": 1, "outer_planes_before_relaxing": "Ge, Ti at 0.7 Å, Ge at 1.4 Å, Ge at 2.1 Å", "on_the_relaxed_bare_face": "each element's outermost atom lies at a depth of 0.0 Å for Ge and 0.8 Å for Ti", "note": "The lattice lengths are the unstrained crystal's, and the bare levels the strained film's.", "bare_work_function_eV": 4.66}, "fit": "3 cells of TiGe₂(010) on 4 of Bi₄Se₃(0001), with [301] along [1-210], in 63.3 Å² and 82 atoms; the film is strained by −1.6% and −2.2% in the plane and +1.2% along its normal", "values": {"work_of_separation_J_per_m2": 0.61, "shortest_distance_across_A": 2.87, "contact_potential_eV": 0.23}, "standard_errors": {}, "definitions": {"work_of_separation_J_per_m2": "The energy to part the interface into two relaxed slabs, with the film still strained.", "shortest_distance_across_A": "The shortest distance between an atom of the substrate and one of the film.", "contact_potential_eV": "The film's work function less the substrate's, on the bare faces that join."}, "search": ["the learned potential PET-MAD, with D3's dispersion, relaxed 32 placings of 2 pairs of endings, and has a work of separation of 0.71 J/m² for this one", "Bi₄Se₃ ends, before relaxing and in one cell of its face, in Bi, Bi at 1.7 Å", "TiGe₂ ends, before relaxing and in one cell of its face, in Ge, Ti at 0.7 Å, Ge at 1.4 Å, Ge at 2.1 Å"], "other_endings": ["in the same DFT with Bi₄Se₃ ending in Se, Bi at 1.5 Å, which ranks 0.14 J/m² behind: contact potential −0.34 eV and work of separation 0.47 J/m², with a bare work function of 5.00 eV for Bi₄Se₃ and Ge–Se nearest across (its joined cell's furthest atom, of Ge, moved 0.73 Å)"], "bonding": "shortest distance across 2.87 Å (Ge–Bi, the film's atom first); contacts within 1.17 times their covalent radii and 0.7 Å of both atoms' shortest: Ge–Bi 3.2 per nm² at 2.87–3.01 Å, Ti–Bi 4.7 per nm² at 3.09–3.29 Å", "structure": {"cell_A": [[8.55, 0.0, 0.0], [-4.275, 7.404, 0.0], [0.0, 0.0, 38.4]], "symbols": "Se Bi Se Bi Se Bi Bi Se Bi Se Bi Se Bi Bi Se Bi Se Bi Se Bi Bi Se Bi Se Bi Se Bi Bi Ge Ti Ge Ge Ti Ge Ge Ti Ge Ge Ti Ge Ge Ti Ge Ge Ti Ge Ge Ti Ge Ge Ti Ge Ge Ti Ge Ge Ti Ge Ge Ti Ge Ge Ti Ge Ge Ti Ge Ge Ti Ge Ge Ti Ge Ge Ti Ge Ge Ti Ge Ge Ti Ge", "substrate_atoms": 28, "positions_from_the_learned_potential_A": [[-2.14, 3.71, 6.56], [0.0, 2.47, 8.02], [2.14, 1.24, 9.92], [2.14, 3.7, 11.74], [0.02, 2.45, 13.27], [2.78, 1.03, 15.98], [6.35, 3.76, 17.56], [0.0, 0.0, 6.56], [-2.13, 6.18, 8.02], [0.0, 4.94, 9.92], [-0.0, 7.4, 11.74], [-2.13, 6.16, 13.25], [0.17, 4.59, 15.85], [0.2, 0.23, 17.47], [2.14, 3.71, 6.56], [4.28, 2.47, 8.02], [6.41, 1.24, 9.92], [6.41, 3.7, 11.74], [4.28, 2.48, 13.25], [6.25, 1.13, 16.03], [2.43, 3.56, 17.58], [4.28, 0.0, 6.56], [2.14, 6.18, 8.02], [4.28, 4.94, 9.92], [4.27, 7.4, 11.74], [2.13, 6.2, 13.24], [4.34, 5.12, 15.78], [0.23, 6.82, 17.96], [6.4, 0.14, 31.84], [-0.01, 3.87, 31.09], [-0.02, 1.4, 30.56], [6.4, 2.64, 29.94], [6.4, 0.17, 29.01], [-0.01, 3.88, 28.33], [-0.01, 1.41, 27.66], [6.4, 2.64, 26.93], [6.4, 0.17, 26.2], [-0.01, 3.87, 25.46], [-0.01, 1.4, 24.72], [6.4, 2.64, 24.03], [6.4, 0.18, 23.32], [-0.02, 3.88, 22.69], [-0.1, 6.36, 21.81], [6.47, 2.63, 21.27], [6.39, 0.17, 20.54], [-0.0, 3.85, 19.89], [2.12, 2.61, 31.84], [4.27, 6.34, 31.09], [4.25, 3.87, 30.56], [2.12, 5.11, 29.94], [2.12, 2.64, 29.01], [4.26, 6.34, 28.33], [4.26, 3.88, 27.66], [2.12, 5.11, 26.93], [2.12, 2.64, 26.2], [4.26, 6.34, 25.46], [4.26, 3.87, 24.73], [2.13, 5.11, 24.03], [2.12, 2.63, 23.3], [4.26, 6.36, 22.63], [0.06, 1.39, 21.73], [2.04, 5.13, 21.25], [2.14, 2.7, 20.51], [4.12, 6.03, 19.83], [-2.15, 5.08, 31.84], [4.27, 1.4, 31.09], [-0.02, 6.34, 30.56], [2.12, 0.17, 29.94], [-2.15, 5.11, 29.01], [4.26, 1.41, 28.33], [-0.01, 6.34, 27.66], [2.12, 0.17, 26.93], [-2.15, 5.11, 26.2], [4.26, 1.4, 25.46], [-0.02, 6.35, 24.73], [2.12, 0.18, 24.0], [-2.16, 5.13, 23.3], [4.27, 1.4, 22.65], [4.25, 3.88, 21.8], [2.12, 0.17, 20.82], [-2.15, 5.06, 20.48], [4.4, 1.73, 19.88]], "relaxed_positions_A": [[-2.14, 3.71, 6.56], [0.0, 2.47, 8.02], [2.14, 1.24, 9.92], [2.14, 3.7, 11.74], [0.0, 2.45, 13.29], [2.76, 1.0, 16.04], [6.32, 3.74, 17.53], [0.0, 0.0, 6.56], [-2.13, 6.18, 8.02], [0.0, 4.94, 9.92], [0.0, 7.4, 11.74], [-2.14, 6.15, 13.26], [0.14, 4.6, 15.84], [0.15, 0.16, 17.43], [2.14, 3.71, 6.56], [4.28, 2.47, 8.02], [6.41, 1.24, 9.92], [6.41, 3.7, 11.74], [4.27, 2.48, 13.25], [6.25, 1.16, 15.93], [2.4, 3.57, 17.57], [4.28, 0.0, 6.56], [2.14, 6.18, 8.02], [4.28, 4.94, 9.92], [4.27, 7.4, 11.74], [2.13, 6.19, 13.25], [4.31, 5.07, 15.72], [0.27, 6.84, 17.97], [6.41, 0.15, 31.89], [0.01, 3.88, 31.14], [-0.01, 1.41, 30.61], [6.41, 2.65, 29.99], [6.41, 0.19, 29.05], [-0.0, 3.89, 28.38], [0.0, 1.42, 27.71], [6.41, 2.65, 26.98], [6.41, 0.18, 26.25], [0.0, 3.88, 25.51], [0.0, 1.41, 24.71], [6.41, 2.66, 24.06], [6.42, 0.18, 23.35], [-0.0, 3.88, 22.73], [-0.09, 6.37, 21.83], [6.49, 2.64, 21.24], [6.41, 0.17, 20.58], [-0.02, 3.79, 19.88], [2.13, 2.62, 31.89], [4.28, 6.35, 31.14], [4.27, 3.88, 30.61], [2.13, 5.12, 29.99], [2.14, 2.65, 29.05], [4.27, 6.36, 28.38], [4.28, 3.89, 27.71], [2.14, 5.12, 26.98], [2.14, 2.65, 26.25], [4.28, 6.35, 25.51], [4.28, 3.88, 24.71], [2.14, 5.11, 24.05], [2.14, 2.63, 23.32], [4.27, 6.38, 22.67], [0.08, 1.4, 21.78], [2.03, 5.12, 21.19], [2.16, 2.69, 20.52], [4.16, 6.04, 19.85], [-2.14, 5.09, 31.89], [4.28, 1.41, 31.14], [-0.01, 6.35, 30.61], [2.13, 0.19, 29.99], [-2.14, 5.12, 29.05], [4.27, 1.42, 28.38], [0.0, 6.35, 27.71], [2.14, 0.18, 26.98], [-2.14, 5.12, 26.25], [4.28, 1.42, 25.51], [0.0, 6.35, 24.71], [2.14, 0.18, 24.08], [-2.15, 5.14, 23.34], [4.29, 1.4, 22.7], [4.27, 3.9, 21.78], [2.14, 0.18, 20.82], [-2.13, 5.07, 20.51], [4.4, 1.7, 19.94]], "largest_force_eV_per_A": 0.021}, "notes_on_the_results": {"warnings": ["Bi₄Se₃ has few states at its Fermi level, which its faces, strain or doping can therefore move, and it's calculated without spin–orbit coupling."]}, "run_times": ["structure search with the learned potential PET-MAD and D3 (82 atoms): 148 s on 16 vCPUs (AMD EPYC).", "r²SCAN+rVV10 relaxation of a slab in our DFT code, 5 runs (28 to 82 atoms): 13 to 370 s each on 16 vCPUs (AMD EPYC, Intel Xeon).", "r²SCAN+rVV10 single point of a slab in our DFT code, 2 runs (82 atoms): 352 to 358 s each on 60 vCPUs (Intel Xeon).", "r²SCAN+rVV10 single point of a slab in our DFT code, 3 runs (28 to 54 atoms): 52 to 151 s each on 16 vCPUs (Intel Xeon)."]}